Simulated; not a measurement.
{"formula": "LiGaO2", "space_group": "R-3m", "property": "lattice thermal conductivity", "of": {"temperature_K": 300}, "method": {"name": "the phonons' Boltzmann equation with three-phonon, four-phonon and isotope scattering, and wave-like tunnelling between branches, on forces from r²SCAN", "program": "Our DFT code, phono3py 4.13 and FourPhonon 1.3, with our own scripts for the force constants", "known_error": "In our test of r²SCAN near 300 K on 44 crystals that are bonded in three dimensions, it lay typically 13% above single crystals' measured values and 50% above polycrystals', and one in ten was off by a factor of 2."}, "notes": ["The conductivity is a mean over directions, for the perfect lattice as it is at 0 K, whether or not that survives to this temperature.", "The force constants were fitted to the forces in 108 randomly displaced supercells, with Born charges found by perturbation theory in our DFT code with r²SCAN.", "The strongest bonds set the cubic forces' share, which says little of a loosely held atom.", "The carriers' medians are weighted by the heat that each mode carries, and that of the free path needn't be the product of the other two. These medians follow whichever modes still carry the heat, so more scattering can raise them.", "The carriers' speed along a direction is only its part that way, and the figures that name no direction are of the mean.", "Branches are counted from the lowest at each wavevector.", "The phonons' mesh has 3,249 wavevectors, and a listed mode's share of the heat is that of all its equivalent wavevectors together. The modes nearest Γ also stand for the longer waves that the mesh misses, so their shares, and those of the lowest frequencies, depend on the mesh.", "Tunnelling between branches is in the conductivity, and is left out of the shares of the heat and of the medians.", "The crystal is taken as perfectly ordered, and any mixing of its elements on one kind of site, as in a solid solution, would usually lower the conductivity, and greatly if their masses differ widely.", "Wavevectors q are in the reciprocal axes of the conventional cell.", "The remaining notes are on the crystal's structure and ground state.", "The measured crystal that matches it was made under high pressure, and may be only metastable at normal pressure.", "A real form can lie above another if it is made at high pressure or temperature. DFT can also misrank two forms, as r²SCAN puts rutile above anatase, and hcp Co above bcc.", "The gap in r²SCAN is typically 20 to 30% too narrow, by our tests."], "structure": {"cell": {"a": 2.908, "c": 14.408}, "sites": [["Li", "3a", 0, 0, 0], ["Ga", "3b", 0, 0, 0.5], ["O", "6c", 0, 0, 0.2415]], "relaxed_in": "r²SCAN", "starting_structure": "a measured one from the Crystallography Open Database"}, "values": {"conductivity_W_per_m_K": 11, "conductivity_by_axis_W_per_m_K": {"a": 13, "b": 13, "c": 6.2}, "isotopically_pure_conductivity_W_per_m_K": 11, "conductivity_in_100_nm_grains_W_per_m_K": 8.1, "conductivity_by_axis_within_one_100_nm_grain_W_per_m_K": {"a": 10, "b": 10, "c": 4.2}, "frequency_below_which_heat_is_carried_in_100_nm_grains_cm-1": {"50%": 149, "90%": 342}, "percent_of_heat_by_the_lowest_three_branches_in_100_nm_grains": 81, "lattice_thermal_diffusivity_mm2_per_s": 3.0, "isochoric_heat_capacity_MJ_per_m3_K": 3.59, "heat_carriers": {"median_free_path_nm": 19, "median_speed_km_per_s": 4.6, "median_lifetime_ps": 3.9, "percent_of_heat_capacity_that_carries_half_the_heat": 1.5}, "heat_carriers_along_the_best_direction": {"median_speed_km_per_s": 3.5, "median_lifetime_ps": 3.2, "percent_of_heat_capacity_that_carries_half_the_heat": 1.1}, "heat_carriers_along_the_worst_direction": {"median_speed_km_per_s": 3.2, "median_lifetime_ps": 7.6, "percent_of_heat_capacity_that_carries_half_the_heat": 0.25}, "frequency_below_which_heat_is_carried_cm-1": {"50%": 124, "90%": 290}, "percent_of_heat_by_frequency_cm-1": {"0 to 50": 11, "50 to 100": 29, "100 to 150": 20, "150 to 200": 17, "200 to 250": 8, "250 to 300": 5, "300 to 350": 2, "350 to 400": 2, "400 to 450": 3, "over 450": 3}, "percent_of_heat_by_branch": {"1": 12, "2": 40, "3": 33, "4": 5, "5": 2, "6": 1, "7 to 12": 7}, "modes_that_carry_the_most_heat": [{"branch": 3, "at": "q = (1/19, 0, 0)", "equivalent_wavevectors": 6, "frequency_cm-1": 59, "speed_km_per_s": 8.4, "lifetime_ps": 26, "percent_of_heat": 6.3}, {"branch": 2, "at": "q = (1/19, 0, 0)", "equivalent_wavevectors": 6, "frequency_cm-1": 34, "speed_km_per_s": 5.0, "lifetime_ps": 33, "percent_of_heat": 2.9}, {"branch": 2, "at": "q = (1/19, 0, 1/3)", "equivalent_wavevectors": 6, "frequency_cm-1": 50, "speed_km_per_s": 4.7, "lifetime_ps": 38, "percent_of_heat": 2.8}, {"branch": 3, "at": "q = (0, 0, 1/3)", "equivalent_wavevectors": 2, "frequency_cm-1": 51, "speed_km_per_s": 6.4, "lifetime_ps": 37, "percent_of_heat": 2.3}, {"branch": 2, "at": "q = (0, 1/19, 1/3)", "equivalent_wavevectors": 6, "frequency_cm-1": 48, "speed_km_per_s": 4.9, "lifetime_ps": 26, "percent_of_heat": 2.1}, {"branch": 3, "at": "q = (0, 1/19, 1/3)", "equivalent_wavevectors": 6, "frequency_cm-1": 72, "speed_km_per_s": 7.4, "lifetime_ps": 10, "percent_of_heat": 1.9}, {"branch": 3, "at": "q = (1/19, 1/19, 0)", "equivalent_wavevectors": 6, "frequency_cm-1": 100, "speed_km_per_s": 7.9, "lifetime_ps": 9.4, "percent_of_heat": 1.6}, {"branch": 1, "at": "q = (1/19, 0, 1/3)", "equivalent_wavevectors": 6, "frequency_cm-1": 48, "speed_km_per_s": 4.7, "lifetime_ps": 21, "percent_of_heat": 1.6}], "heat_capacity_weighted_anharmonic_linewidth_percent_of_frequency": 3.5, "cubic_forces_at_classical_thermal_displacements_percent_of_harmonic": 16, "four_phonon_percent_of_heat_carrying_phonons_scattering": 10, "tunnelling_percent_of_conductivity": 4}, "measured": ["Measured on LiGaO2 (Pna21): thermal conductivity 17 W/(m K) (single crystal, 295 K, 3-omega)."], "ground_state": {"method": "r²SCAN", "program": "our DFT code", "energy_above_hull_meV_per_atom": 38, "magnetic_order": "none"}, "repeats": [{"of": "the phonons' Boltzmann equation", "report": ["Lattice thermal conductivity at 300 K: 10.8 W/(m K), as a mean over directions. phono3py solved the phonons' Boltzmann equation with three-phonon and isotope scattering, and FourPhonon's rates of four-phonon scattering. The force constants were fitted to the forces of VASP's r²SCAN in 108 randomly displaced supercells, with Born charges found by perturbation theory in our DFT code with r²SCAN. VASP repeated the displaced supercells, on our DFT code's structure, and its restoring forces differ by 1.7%. The whole fit was made again, to its forces alone.", "It is 13.3 in the plane of a and b, and 5.65 along c.", "The heat capacity is 3.57 MJ/(m³ K). In displacements as large as classical thermal motion's, the cubic forces are 16% of the harmonic ones. The strongest bonds set that figure, which says little of a loosely held atom. Over all the modes, most of which carry little heat, the phonons' widths are on average 3.5% of their frequencies. Four-phonon collisions make 10% of the scattering of those that carry the heat.", "Half of the heat is carried by phonons below 127 cm⁻¹, and nine tenths below 295, in a spectrum that reaches 683. Half is carried by free paths of over 18 nm, in modes that hold 1.6% of the heat capacity. Half is carried by phonons that are faster than 4.5 km/s, and half by those that live longer than 3.6 ps. These medians follow whichever modes still carry the heat, so more scattering can raise them. Those figures are of the mean over directions. In the worst one, half of the heat is carried by modes that hold 0.29% of the heat capacity, and the carriers' velocities have a median component that way of 3.1 km/s, and their lifetimes a median of 7.1 ps. In the best, those are 1.2%, 3.5 km/s and 3.1 ps.", "It would be 13% higher without four-phonon scattering, 1% higher with one isotope of each element, and 2% lower by relaxation times, which treat every collision as resisting the flow. Tunnelling between modes gives 4% of it, or 0.39 W/(m K), which is left out of the shares of the heat above. Our own correction for the longest sound waves, which phono3py's mesh samples poorly, gives 9% of it. In grains of 100 nm, whose walls scatter every phonon, it is 8.18 W/(m K), or 76% as much. That includes 0.39 W/(m K) of tunnelling, which was calculated again with the walls' scattering added to the modes' widths. Tunnelling isn't calculated again for the mean values without four-phonon scattering and with one isotope of each element, but is held at 0.39 W/(m K).", "Any Born charges are our DFT code's, and the same programs solved the Boltzmann equation for both."], "run_times": {"this_calculation": ["phono3py and FourPhonon, phonon Boltzmann transport with three-phonon scattering and randomly sampled four-phonon processes, after a fit of force constants to given forces (4 atoms, 3,249 three-phonon q-points): 2.2 min on 16 vCPUs (AMD EPYC)."]}}], "notes_on_the_results": {"notes": ["The conductivity would be 13% higher without four-phonon scattering, and 2% lower in the relaxation-time approximation.", "Our own correction for the longest sound waves, which phono3py's mesh samples poorly, gives 9% of the conductivity.", "The grains' walls are taken to scatter every phonon. The conductivity in grains includes 0.39 W/(m K) of tunnelling, which was calculated again with the walls' scattering added to the modes' widths. The values by axis within one grain include tunnelling.", "Tunnelling isn't calculated again for the mean values without four-phonon scattering and with one isotope of each element, but is held at 0.39 W/(m K).", "By the fitted force constants, the lowest optical mode at Γ is 213 cm⁻¹, moving the atoms mostly perpendicular to c, with 93% of its kinetic energy on Li; and the lowest mode of the waves that double the cell, at q = (0, 0, 3/2), is 76 cm⁻¹, moving the atoms mostly perpendicular to c, with 74% of its kinetic energy on Ga and 26% on O. A mode can be low because its atoms are heavy, so these shares needn't show which atom is held most loosely.", "A separate calculation of its harmonic spectrum, by frozen waves, found no imaginary mode at its own wavevectors.", "The remaining notes are on the crystal's structure and ground state.", "The crystal lies 38 meV per atom above another structure of this formula, a measured one (COD 1526802) in space group Pna2_1."]}, "run_times": {"this_property": ["Our DFT code, r²SCAN single point, 112 runs: from 5 s (20 atoms, 18 k-points) to 13 s (32 atoms, 24 k-points) on 4 vCPUs (AMD EPYC), summing to 15 min.", "Our DFT code, r²SCAN DFPT permittivity and Born charges with their ground state (4 atoms, 256 k-points, further k-points of its own for the field's response): 8 s on 4 vCPUs (AMD EPYC).", "phono3py and FourPhonon, phonon Boltzmann transport with three-phonon scattering and randomly sampled four-phonon processes, after a fit of force constants to given forces (4 atoms, 3,249 three-phonon q-points): 2.1 min on 16 vCPUs (AMD EPYC)."]}}